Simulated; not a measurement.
{"formula": "Nb2CoNi3", "space_group": "P6_3/mmc", "property": "orbital make-up of the electronic states", "method": {"name": "r²SCAN, with Löwdin's projections of the states", "program": "our DFT code", "known_error": "In our tests on 61 crystals, our DFT code and VASP agreed within 0.05 eV on a centre and 1 point on a share nine times in ten, but another choice of orbitals often changes a share by 10 to 60% of itself, and typically moves a centre by 0.1 eV, or by 0.3 for an early metal's d and 0.7 for a metal's p."}, "notes": ["Our DFT code projects the states on free atoms' orbitals, made orthogonal by Löwdin's method, and our own script averages over energy, so counts and shares are approximate.", "A shell's centre is the mean energy of the middle 80% of its filled states, over all its element's atoms, and its marks are the means around their 10% and 90% points. Its count includes its share of the bonds, so a formally empty shell has one too.", "Energies are from the Fermi level, and states are counted down to −12 eV, or −17 for Nb 4d. A shell may have gaps between its marks, so its centre is a mean and needn't be a level. Weight in a distant band can pull a mark far out, and the centre too.", "Densities of states are of both spins, and are converged to about 5%, except beside narrow peaks and in dips. Those at the Fermi level are averaged over about 0.1 eV, so beside a steep edge they take in its tail.", "The rest of the states lies in shells that aren't named, such as most elements' outer s, or in no orbital, as between the atoms. Most metals' empty p shells aren't projected on, so their neighbours' counts and shares take in part of that weight.", "The remaining notes are on the crystal's structure and ground state.", "r²SCAN puts the magnetic metals Cr, Fe and Co too low in energy beside many of their compounds, so one that has been made can seem unstable, most of all where that element is among its competing phases.", "r²SCAN can give a metal moments that are too large, or that the real one lacks, and can choose the wrong order."], "values": {"filled_shells": {"Nb 4d": {"electrons_per_atom": 4.4, "centre_eV": -2.42, "lower_mark_eV": -4.9, "upper_mark_eV": -0.3}, "Co 3d": {"electrons_per_atom": 7.8, "centre_eV": -2.45, "lower_mark_eV": -4.3, "upper_mark_eV": -0.5}, "Ni 3d": {"electrons_per_atom": 8.8, "centre_eV": -2.42, "lower_mark_eV": -4.1, "upper_mark_eV": -0.8}}, "states_at_the_fermi_level_per_eV_per_atom": 1.29, "mean_states_per_eV_per_atom_in_ranges_from_the_fermi_level": {"−1.5 to 0 eV": 1.42, "−0.3 to 0 eV": 1.54, "0 to 0.3 eV": 1.07, "0 to 1.5 eV": 0.93}, "shares_at_the_fermi_level_percent": {"Nb 4d": 46, "Ni 3d": 32, "Co 3d": 12, "the rest": 10}, "states_at_the_fermi_level_per_eV_per_atom_of_its_element": {"Nb 4d": 1.78, "Co 3d": 0.94, "Ni 3d": 0.84}}, "structure": {"cell": {"a": 4.756, "c": 7.829}, "sites": [["Nb", "4f", "1/3", "2/3", 0.0617], ["Co", "2a", 0, 0, 0], ["Ni", "6h", 0.8317, 0.6634, 0.25]], "relaxed_in": "r²SCAN", "starting_structure": "a calculated one from the Alexandria database"}, "ground_state": {"method": "r²SCAN", "program": "our DFT code", "energy_above_hull_meV_per_atom": 88, "magnetic_order": "ferromagnetic"}, "notes_on_the_results": {"notes": ["Within 1.5 eV of the Fermi level the density of states, per eV and atom and averaged over about 0.1 eV, is highest (1.78) at −1.15 eV. Within 1.5 eV of the Fermi level it is lowest (0.55) at the upper end of that range."]}, "run_times": {"this_property": ["Our DFT code, r²SCAN single point with density of states, 2 runs (12 atoms, 2,304-point k-mesh for the density of states, spin-polarised): 58 s (405 k-points) and 2.3 min (1,183 k-points) on 16 vCPUs (Intel Xeon)."]}}